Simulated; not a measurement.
{"formula": "FeSi4P4", "space_group": "P1", "property": "Raman spectrum", "method": {"name": "harmonic modes at Γ, from force constants, Born charges and Raman tensors by perturbation theory in r²SCAN, with Placzek's formula for a powder's areas at 532 nm and 300 K, off resonance", "program": "The DFT code, with our own scripts for the modes, their symmetries and their areas", "known_error": "In our tests on 40 insulators, half of 110 measured Raman lines were met within 1.4%, and nine in ten within 7%; the line of largest area was the one that is measured strongest in 8 of 10 crystals (whose spectra we took from memory), and no efficiency was set against a measured one."}, "notes": ["Strongest means of largest area. Widths aren't calculated, and a narrow line may stand taller.", "Only a few kinds of bond are examined in naming a mode's motion, so it may also stretch others.", "The remaining notes are on the crystal's structure and ground state.", "The gap in r²SCAN is typically 20 to 30% too narrow, by our tests."], "caution": "Some of these results are doubtful; see the notes after them.", "structure": {"cell": {"a": 4.873, "b": 5.545, "c": 6.06, "alpha": 85.34, "beta": 68.37, "gamma": 70.39}, "sites": [["Fe", "1a", 0, 0, 0], ["Si", "1a", 0.2385, 0.3382, 0.431], ["Si", "1a", 0.3458, 0.5999, 0.8853], ["Si", "1a", 0.681, 0.7771, 0.2165], ["Si", "1a", 0.8473, 0.9715, 0.6973], ["P", "1a", 0.1568, 0.0112, 0.3092], ["P", "1a", 0.3296, 0.2194, 0.7686], ["P", "1a", 0.6341, 0.3998, 0.1177], ["P", "1a", 0.7637, 0.6423, 0.5646]], "relaxed_in": "r²SCAN", "starting_structure": "a calculated one from the Materials Project"}, "values": {"lines_allowed_by_symmetry": 24, "strongest_line_cm-1": 312, "strongest_line_percent_of_area": 10, "strongest_line_efficiency_1e-9_per_cm_per_sr": 1400, "total_efficiency_1e-9_per_cm_per_sr": 13000, "lines": [{"frequency_cm-1": 211, "symmetry": "A", "area_percent_of_strongest": 4, "kinetic_energy_and_motion": "Si 52%, P 42%"}, {"frequency_cm-1": 227, "symmetry": "A", "area_percent_of_strongest": 56, "kinetic_energy_and_motion": "Si 54%, P 45%"}, {"frequency_cm-1": 229, "symmetry": "A", "area_percent_of_strongest": 37, "kinetic_energy_and_motion": "Si 50%, P 44%"}, {"frequency_cm-1": 233, "symmetry": "A", "area_percent_of_strongest": 8, "kinetic_energy_and_motion": "Si 49%, P 44%"}, {"frequency_cm-1": 247, "symmetry": "A", "area_percent_of_strongest": 68, "kinetic_energy_and_motion": "Si 51%, P 42%"}, {"frequency_cm-1": 255, "symmetry": "A", "area_percent_of_strongest": 97, "kinetic_energy_and_motion": "P 53%, Si 42%"}, {"frequency_cm-1": 264, "symmetry": "A", "area_percent_of_strongest": 30, "kinetic_energy_and_motion": "P 47%, Si 41%"}, {"frequency_cm-1": 278, "symmetry": "A", "area_percent_of_strongest": 26, "kinetic_energy_and_motion": "P 50%, Si 45%"}, {"frequency_cm-1": 312, "symmetry": "A", "area_percent_of_strongest": 100, "kinetic_energy_and_motion": "Fe 57%, P 27%, Si 16%"}, {"frequency_cm-1": 321, "symmetry": "A", "area_percent_of_strongest": 79, "kinetic_energy_and_motion": "Fe 61%, P 21%, Si 17%"}, {"frequency_cm-1": 339, "symmetry": "A", "area_percent_of_strongest": 16, "kinetic_energy_and_motion": "Fe 51%, P 32%, Si 18%"}, {"frequency_cm-1": 356, "symmetry": "A", "area_percent_of_strongest": 37, "kinetic_energy_and_motion": "P 61%, Si 35%"}, {"frequency_cm-1": 388, "symmetry": "A", "area_percent_of_strongest": 21, "kinetic_energy_and_motion": "Si 55%, P 36%"}, {"frequency_cm-1": 402, "symmetry": "A", "area_percent_of_strongest": 11, "kinetic_energy_and_motion": "Si 51%, P 48%; stretches Si–P"}, {"frequency_cm-1": 408, "symmetry": "A", "area_percent_of_strongest": 13, "kinetic_energy_and_motion": "Si 51%, P 47%; stretches Si–P"}, {"frequency_cm-1": 417, "symmetry": "A", "area_percent_of_strongest": 26, "kinetic_energy_and_motion": "Si 51%, P 49%; stretches Si–P"}, {"frequency_cm-1": 427, "symmetry": "A", "area_percent_of_strongest": 12, "kinetic_energy_and_motion": "Si 50%, P 47%; stretches Si–P"}, {"frequency_cm-1": 435, "symmetry": "A", "area_percent_of_strongest": 64, "kinetic_energy_and_motion": "P 52%, Si 48%; stretches Si–P"}, {"frequency_cm-1": 444, "symmetry": "A", "area_percent_of_strongest": 49, "kinetic_energy_and_motion": "P 55%, Si 45%; stretches Si–P"}, {"frequency_cm-1": 458, "symmetry": "A", "area_percent_of_strongest": 11, "kinetic_energy_and_motion": "Si 57%, P 41%; stretches Si–P"}, {"frequency_cm-1": 476, "symmetry": "A", "area_percent_of_strongest": 25, "kinetic_energy_and_motion": "Si 54%, P 43%; stretches Si–P"}, {"frequency_cm-1": 495, "symmetry": "A", "area_percent_of_strongest": 22, "kinetic_energy_and_motion": "P 52%, Si 47%; stretches Si–P"}, {"frequency_cm-1": 514, "symmetry": "A", "area_percent_of_strongest": 56, "kinetic_energy_and_motion": "Si 53%, P 47%; stretches Si–P"}, {"frequency_cm-1": 524, "symmetry": "A", "area_percent_of_strongest": 87, "kinetic_energy_and_motion": "Si 52%, P 48%; stretches Si–P"}], "optical_modes_by_where_symmetry_allows_them": {"Raman and infrared": "24A"}, "mean_electronic_permittivity": 14.65}, "ground_state": {"method": "r²SCAN", "program": "dft", "energy_above_hull_meV_per_atom": 0, "magnetic_order": "none"}, "notes_on_the_results": {"notes": ["The line at 255 cm⁻¹ is 97% as strong as the strongest, so a small error could make them change places.", "In the vibration at 312 cm⁻¹, with the largest move of an atom taken as 0.1 Å, the first-order changes of length include −0.02 to +0.04 Å for Si–P (2.22 to 2.33 Å long, and changing most at 2.31), +0.01 to +0.14 Å for Fe–Si (2.25 to 2.28 Å long, and changing most at 2.28) and −0.12 to −0.03 Å for Fe–P (2.28 to 2.32 Å long, and changing most at 2.32).", "For the three strongest lines, the sites with at least 15% of the kinetic energy are: Fe (57%) and P3 (15%) in the A line at 312 cm⁻¹; P4 (20%) and Si4 (19%) in the A line at 255 cm⁻¹; Si1 (44%) and P1 (27%) in the A line at 524 cm⁻¹. An element's sites are numbered in the structure's order.", "With a least direct gap of only 1.50 eV in r²SCAN, the Raman strengths are rough, and in our test a gap of 1.2 eV gave ZnO the wrong strongest line. They grow fast as a gap narrows, so any error in the gap shows in them, and a laser of 2.33 eV that is near the real gap, or above it, gives other strengths, by resonance.", "Polar modes are given at their transverse frequencies, with only the Raman area that is scattered within about 15 cm⁻¹ of those. Their longitudinal and oblique waves scatter at other frequencies, up to 531 cm⁻¹, and are left out of the lines, the total and the shares.", "A separate calculation of its harmonic spectrum, by frozen waves, found no imaginary mode at its own wavevectors."]}, "run_times": {"this_property": ["r²SCAN DFPT Γ-point phonons, permittivity and Born charges with their ground state (9 atoms, 120 k-points, further k-points of its own for the field's response): 60 s on 16 vCPUs (AMD EPYC).", "r²SCAN DFPT Raman tensors and χ⁽²⁾ with their ground state (9 atoms, 80 k-points, 336-point k-mesh for the density and further k-points of its own for the field's response): 3.9 min on 16 vCPUs (AMD EPYC).", "Together these used 78 vCPU-minutes."]}}